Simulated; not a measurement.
{"formula": "Na4Np3TiS8", "space_group": "R-3m", "property": "band gap", "method": {"name": "HSE06, without phonons or spin–orbit coupling", "program": "dft", "known_error": "We have no test on such magnets, and in our tests on four magnetic dioxides of actinides HSE06 missed the measured gap by 0.3 eV on average."}, "notes": ["Whether the gap is direct is left open, since the calculated cell is nearly 4 copies of a smaller one, whose bands it folds together.", "HSE06 can hold up moments and open a false gap in a compound that is really a metal, as many with one d electron or a mixed valence are.", "HSE06 with spin–orbit coupling isn't set up here for magnets.", "Spin–orbit coupling, which is left out, splits a partly filled f shell, and may change this gap markedly.", "The remaining notes are on the crystal's structure and ground state.", "A partly filled 5f shell has several states in r²SCAN, and a calculation can end in one that is up to 0.1 eV per atom above the lowest, with another gap and another ranking of the magnetic orders.", "The ground state's moments on neptunium are the spins alone, without the orbital moments that spin–orbit coupling brings. The real moments on neptunium, and their order, may be quite different, or they may vanish.", "r²SCAN puts the filled 5f levels of neptunium too high and the empty ones too low, which can close a gap, and then makes its magnetic order unreliable.", "r²SCAN can give a metal moments that are too large, or that the real one lacks, and can choose the wrong order."], "caution": "The crystal's structure or ground state is in some doubt; see the notes after the results.", "values": {"band_gap_eV": 0.93, "gap_type": null, "least_direct_gap_eV": null, "band_gap_with_spin_orbit_eV": null}, "structure": {"cell": {"a": 7.958, "c": 19.866}, "sites": [["Na", "3a", 0, 0, 0], ["Na", "9e", 0.5, 0, 0], ["Np", "9d", 0.5, 0, 0.5], ["Ti", "3b", 0, 0, 0.5], ["S", "6c", 0, 0, 0.2456], ["S", "18h", 0.1566, 0.8434, 0.5747]], "relaxed_in": "r²SCAN", "starting_structure": "a calculated one from the Alexandria database"}, "ground_state": {"method": "r²SCAN", "program": "dft", "energy_above_hull_meV_per_atom": 30, "band_gap_eV": 0.0, "band_gap_with_spin_orbit_eV": 0.0, "magnetic_order": "ferromagnetic", "kind_of_order_is_decided_in_this_method": false}, "notes_on_the_results": {"notes": ["The structure was relaxed as a metal's, since r²SCAN leaves it no gap.", "The remaining notes are on the crystal's structure and ground state.", "The magnetic order is undecided, since an order that lay near or below parallel spins in rougher runs has no final run on this structure.", "A distortion to a lower symmetry strains the crystal by up to 0.3% and shifts atoms by up to 0.05 Å, which is averaged out in the structure that is given.", "The ground state's bands, in r²SCAN, touch or overlap only slightly, and that functional can close a real gap.", "Spin–orbit coupling takes the ground state's density of states at the Fermi level from 0.05 to 0.18 per eV per atom."]}, "run_times": {"this_property": ["HSE06 single point with band energies, 2 runs (16 atoms, 48 k-points, bands at 5 k-points, spin-polarised): 52 to 88 min each on 16 vCPUs.", "HSE06 single point with band energies (16 atoms, 48 k-points, bands at 5 k-points, spin-polarised): 22 min on 32 vCPUs (Intel Xeon).", "PBEsol+U single point, 2 runs (16 atoms, 2×2×2 k-mesh, spin-polarised): 49 s to 3.6 min each on 4 vCPUs (Intel Xeon).", "PBEsol+U search for the lowest filling of the orbitals (16 atoms, 2×2×2 k-mesh, spin-polarised, light settings): 6.2 min on 4 vCPUs (Intel Xeon).", "Together these used 50 vCPU-hours."]}}